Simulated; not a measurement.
{"formula": "Ba2UO2(PO4)2", "space_group": "C2/m", "property": "refractive index and optical absorption", "method": {"name": "r²SCAN by independent particles, moved to HSE06's gap, without excitons, local fields, phonons or spin–orbit coupling", "program": "dft", "known_error": "In our tests on 54 crystals with direct gaps over 1.2 eV, it missed the refractive index measured below the gap by 3% on average, while Abbe numbers were about a quarter too high, and absorption near the edge was often only half the measured."}, "notes": ["The onsets share the error of HSE06's gap.", "Coordinates of k are in the reciprocal axes of the conventional cell.", "The remaining notes are on the crystal's structure and ground state.", "A real form can lie above another if it is made at high pressure or temperature. DFT can also misrank two forms, as r²SCAN puts rutile above anatase, and hcp Co above bcc.", "Where empty 5f levels set the gap, that in r²SCAN can be far narrower than a hybrid functional's, and we haven't tested it against measurement.", "With spin–orbit coupling a gap in r²SCAN is usually too narrow, so it needn't be nearer the real one than the gap without."], "caution": "Some of these results are doubtful; see the notes after them.", "structure": {"cell": {"a": 12.634, "b": 5.457, "c": 7.004, "beta": 103.1}, "sites": [["Ba", "4i", 0.3382, 0, 0.2942], ["U", "2a", 0, 0, 0], ["P", "4i", 0.3518, 0, 0.7758], ["O", "4i", 0.0302, 0, 0.7625], ["O", "4i", 0.244, 0, 0.6264], ["O", "4i", 0.4486, 0, 0.6811], ["O", "8j", 0.1425, 0.2733, 0.0845]], "relaxed_in": "r²SCAN", "starting_structure": "a measured one from the Crystallography Open Database"}, "values": {"refractive_index_at_long_wavelengths": 1.72, "electronic_permittivity": 2.96, "refractive_index_at_589_nm": 1.74, "refractive_index_at_589_nm_by_polarisation": {"along b": 1.71, "nearly perpendicular to the bc plane": 1.73, "at 6° from c": 1.79}, "birefringence_at_long_wavelengths": 0.084, "birefringence_at_589_nm": 0.079, "abbe_number": 44, "onset_of_direct_absorption_at_1_per_μm_eV": 4.45, "onset_above_band_gap_eV": 0.19, "onset_of_direct_absorption_at_10_per_μm_eV": 4.76, "direct_absorption_at_589_nm_per_μm": 0, "efficiency_of_an_ideal_solar_cell_0.5_μm_thick_by_direct_absorption_percent": 0.0}, "ground_state": {"method": "r²SCAN", "program": "dft", "energy_above_hull_meV_per_atom": 6, "magnetic_order": "none"}, "notes_on_the_results": {"notes": ["Every transition is moved up by 1.74 eV, which makes the least direct gap 4.26 eV, as in HSE06. That is also its band gap, to within 0.02 eV.", "The transition across r²SCAN's least direct gap, at a point near k = (0.11, 0, −0.26), is forbidden or nearly so: its Kane energy 2|p|²/m is under 0.01 eV. No transition at that point up to 3.0 eV higher has a mean Kane energy of 1 eV.", "Some polarisation reaches 1 per μm at 4.41 eV, and at 4.65 eV all of them do, a spread of 0.23 eV. The first polarisation lies at 48° from c and the last at 32° from a, 86° apart. In between, the strongest absorption falls back to 1.8 per μm, at 4.52 eV.", "Up to 11 eV, the mean ε₂, smoothed, has peaks of 1.3 at 5.0 eV, 0.95 at 6.7 eV, 1.6 at 8.5 eV and 3.3 at 9.8 eV.", "With an empty 5f shell, the real absorption can begin far under HSE06's gap. UO₃'s begins about 1 eV under it (Wei et al., Chem. Sci. 16, 6744, 2025), and uranyl salts absorb from 2.5 eV (Skrodzki et al., Sci. Rep. 8, 11629, 2018), though our HSE06 gives UO₂F₂ a gap of 5.0 eV. If p, d or f levels of uranium form a band edge, spin–orbit coupling mixes them, which can brighten a weak or forbidden transition, though not one that parity forbids, and can shrink the spread between polarisations. r²SCAN misplaces the f levels of uranium, so the transitions from or to them are unreliable.", "Spin–orbit coupling, which is left out, narrows the least direct gap by 0.15 eV, and may move the onsets by as much.", "A uranyl group also absorbs light from about 2.5 eV (Skrodzki et al., 2018, Sci. Rep. 8, 11629), by an excitation within the group, which a band gap leaves out.", "The remaining notes are on the crystal's structure and ground state.", "The crystal lies 6 meV per atom above another structure of this formula, a measured one (COD 4340351) in space group P-1."]}, "run_times": {"this_property": ["HSE06 single point with band energies (15 atoms, 48 k-points, bands at 4 k-points): 2.0 min on 16 vCPUs (AMD EPYC).", "r²SCAN single point with independent-particle optics, 2 runs (15 atoms, 90 k-points): 27 s (1 k-point for the optics, 47 empty bands) and 9.7 min (71 empty bands) on 4 vCPUs (AMD EPYC).", "Together these used 73 vCPU-minutes."]}}